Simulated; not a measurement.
{"formula": "SrYIn", "space_group": "P4/nmm", "property": "orbital make-up of the electronic states", "method": {"name": "r²SCAN, with Löwdin's projections of the states", "program": "our DFT code", "known_error": "In our tests on 61 crystals, our DFT code and VASP agreed within 0.05 eV on a centre and 1 point on a share nine times in ten, but another choice of orbitals often changes a share by 10 to 60% of itself, and typically moves a centre by 0.1 eV, or by 0.3 for an early metal's d and 0.7 for a metal's p."}, "notes": ["Our DFT code projects the states on free atoms' orbitals, made orthogonal by Löwdin's method, and our own script averages over energy, so counts and shares are approximate.", "A shell's centre is the mean energy of the middle 80% of its filled states, over all its element's atoms, and its marks are the means around their 10% and 90% points. Its count includes its share of the bonds, so a formally empty shell has one too.", "Energies are from the Fermi level, and states are counted down to −17 eV. A shell may have gaps between its marks, so its centre is a mean and needn't be a level. Weight in a distant band can pull a mark far out, and the centre too.", "Densities of states are of both spins, and are converged to about 5%, except beside narrow peaks and in dips. Those at the Fermi level are averaged over about 0.1 eV, so beside a steep edge they take in its tail.", "The rest of the states lies in shells that aren't named, such as most elements' outer s, or in no orbital, as between the atoms. Most metals' empty p shells aren't projected on, so their neighbours' counts and shares take in part of that weight.", "The empty d shell of Sr is projected on for the shares, and not for the counts.", "The d shells of Sr and Y are wide enough to take in part of the neighbours' states, so their weight in the filled states and at the Fermi level can be too high.", "These states are calculated without spin–orbit coupling, which would split In 5p."], "structure": {"origin_choice": 2, "cell": {"a": 5.206, "c": 7.993}, "sites": [["Sr", "2c", 0.25, 0.25, 0.3591], ["Y", "2a", 0.75, 0.25, 0], ["In", "2c", 0.25, 0.25, 0.78]], "relaxed_in": "r²SCAN", "starting_structure": "a calculated one from the Alexandria database"}, "values": {"filled_shells": {"Y 4d": {"electrons_per_atom": 1.9, "centre_eV": -1.35, "lower_mark_eV": -4.3, "upper_mark_eV": -0.4}, "In 5s": {"electrons_per_atom": 1.4, "centre_eV": -5.35, "lower_mark_eV": -6.0, "upper_mark_eV": -4.0}, "In 5p": {"electrons_per_atom": 3.2, "centre_eV": -1.11, "lower_mark_eV": -2.3, "upper_mark_eV": -0.3}}, "states_at_the_fermi_level_per_eV_per_atom": 0.46, "mean_states_per_eV_per_atom_in_ranges_from_the_fermi_level": {"−1.5 to 0 eV": 0.88, "−0.3 to 0 eV": 0.44, "0 to 0.3 eV": 0.7, "0 to 1.5 eV": 0.82}, "shares_at_the_fermi_level_percent": {"In 5p": 40, "Y 4d": 37, "Sr 4d": 14, "In 5s": 1, "the rest": 8}, "states_at_the_fermi_level_per_eV_per_atom_of_its_element": {"Sr 4d": 0.19, "Y 4d": 0.51, "In 5s": 0.008, "In 5p": 0.54}}, "ground_state": {"method": "r²SCAN", "program": "our DFT code", "energy_above_hull_meV_per_atom": 47, "magnetic_order": "none"}, "notes_on_the_results": {"notes": ["Within 1.5 eV of the Fermi level the density of states, per eV and atom and averaged over about 0.1 eV, is highest (1.96) at −0.75 eV. It stays above half of that from −0.93 to −0.38 eV. Within 1.5 eV of the Fermi level it is lowest (0.37) at the lower end of that range."]}, "run_times": {"this_property": ["Our DFT code, r²SCAN single point with density of states, 2 runs (6 atoms, 245 k-points, 1,521-point k-mesh for the density of states): 54 to 55 s each on 4 vCPUs (Intel Xeon).", "Of these, the runs added for the analysis of the shells (methods run: r²SCAN) used 3.6 vCPU-minutes.", "Of these, the runs added for the analysis of the Fermi level (methods run: r²SCAN) used 3.7 vCPU-minutes.", "A calculation may also rest on runs that weren't added for it."]}}